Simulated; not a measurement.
{"formula": "B13C2", "space_group": "R-3m", "property": "dilute substitutional solute", "of": {"solute": "Ba"}, "method": {"name": "r²SCAN supercell, relaxed in a fixed cell and corrected for its strain", "program": "dft", "known_error": "In pure non-magnetic metals, plain r²SCAN missed 22 measured heats of solution by 0.13 eV on average and up to 0.5, 32 changes of volume by 0.6 Å³ and up to 3.8, with transition metals' the worst, and 18 bindings with a vacancy by 0.07 eV and up to 0.2, and all three heats at saturation were 0.3 to 0.7 eV too high; no compound was checked."}, "notes": ["One atom of Ba took the place of one of B or C in a supercell of 105 atoms that repeats every 9.5 Å, and the atoms were relaxed in the fixed cell. Each of four unlike sites was calculated.", "No site between the atoms was calculated. Each relaxation kept its starting symmetry, so a lower form with less would have been missed. Zero-point motion and the entropy of vibrations are left out.", "An element's sites are numbered in the order in which the structure lists them."], "caution": "Some of these results are doubtful; see the notes after them.", "values": {"heat_of_solution_from_its_element_eV": null, "heat_of_solution_at_saturation_eV": null, "change_of_volume_Å3_per_solute_atom": null}, "structure": {"cell": {"a": 5.646, "c": 12.091}, "sites": [["B", "3a", 0, 0, 0], ["B", "18h", 0.1054, 0.8946, 0.3868], ["B", "18h", 0.1616, 0.8384, 0.1418], ["C", "6c", 0, 0, 0.1189]], "relaxed_in": "r²SCAN", "starting_structure": "a calculated one from the Materials Project"}, "ground_state": {"method": "r²SCAN", "program": "dft", "energy_above_hull_meV_per_atom": 0, "magnetic_order": "none"}, "notes_on_the_results": {"notes": ["With the Ba on B2, a check fails. The electrons or holes that it frees crowd the bands of so small a supercell, which can make its energy far too high. So the numbers below are only as calculated, and none counts as a value.", "Its heat of solution on B2 is 2.61 eV, counted from bcc Ba (space group Im-3m). That is for the growth of the host that favours the solute most, with a chemical potential, counted from the element at 0 K, of −0.02 eV for B, in equilibrium with solid B₄C from the Materials Project. It would be 4.29 eV on B1, 4.98 eV on B3 and 6.85 eV on C, in the growth that favours each. So those differences aren't site preferences. In a growth in which the host is poorest in B, the Ba prefers the site of B2 to that of C by 4.37 eV. In a growth in which the host is poorest in C, the Ba prefers the site of B2 to that of C by 4.21 eV. At saturation the heat on B2 is 6.01 eV, with chemical potentials, counted from the elements at 0 K, of −3.40 eV for Ba and −0.02 eV for B, in equilibrium with solid B₄C from the Materials Project and solid BaB₆ from the Materials Project. The higher that is, the less dissolves.", "Relaxing moves the nearest atoms: 6 B by 0.24 to 1.14 Å outwards. By the cell's stress and the host's bulk modulus, each atom of Ba would swell the crystal by 15.8 Å³, or 213% of a mean atom's volume. For the fixed cell's strain, 0.16 eV has been taken off its energy there. For so large a misfit, larger cells changed the heats by up to 0.2 eV in our tests. No moment was put on the solute."]}, "run_times": {"this_property": ["Choice of a supercell: 1 s on 16 vCPUs (AMD EPYC).", "r²SCAN single point, 7 runs: from 25 s (15 atoms, 1,232 k-points) to 4.2 min (105 atoms, 176 k-points) on 16 vCPUs (AMD EPYC), summing to 12 min.", "r²SCAN relaxation in a fixed cell, 8 runs (105 atoms, 3×3×3 k-mesh): from 14 s (8 steps) to 2.3 min (15 steps) on 16 vCPUs, summing to 10 min.", "Together these used 5.8 vCPU-hours.", "Its runs, timed or not, include those on the perfect crystal, but not any shared ones behind its elements' energies and its competing phases."]}}